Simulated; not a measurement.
{"formula": "CaIn2Se4", "space_group": "I422", "property": "relaxed structure and formation energy", "method": {"name": "r²SCAN+rVV10", "program": "dft"}, "notes": ["A learned potential took the relaxation's first steps, and DFT finished it. No distortion of lower symmetry was looked for, except any that an order of spins or orbitals brings, so the crystal may be unstable against one.", "The hull is built from a list of measured and predicted phases of these elements, in the same method. Most of those were relaxed by a learned potential and then loosely by DFT, which in a few left the potential's cell as it was.", "The formation energy is relative to fcc Ca, fcc In and trigonal Se.", "The gap in r²SCAN+rVV10 is typically 20 to 30% too narrow, by our tests."], "structure": {"cell": {"a": 7.582, "c": 6.651}, "sites": [["Ca", "2a", 0, 0, 0], ["In", "4c", 0, 0.5, 0], ["Se", "8j", 0.1866, 0.6866, 0.25]], "relaxed_in": "r²SCAN+rVV10", "before_relaxation": {"source": "a calculated one from the Alexandria database", "space_group": "I422", "cell": {"a": 7.688, "c": 6.729}, "sites": [["Ca", "2a", 0, 0, 0], ["In", "4c", 0, 0.5, 0], ["Se", "8j", 0.1864, 0.6864, 0.25]]}}, "values": {"formation_energy_eV_per_atom": -1.076, "energy_above_hull_meV_per_atom": 73, "cohesive_energy_eV_per_atom": 3.69, "band_gap_eV": 2.03, "gap_is_direct": false, "least_direct_gap_eV": 2.21, "density_g_per_cm3": 5.09, "volume_Å3_per_atom": 27.31, "magnetic_order": "none", "dimensions_of_bonding": 3, "is_polar": false, "nearest_neighbours_Å": {"In–Se": 2.6, "Ca–Se": 3.23}, "neighbours": {"Ca": "8 Se at 3.23 Å", "In": "4 Se at 2.60 Å [InSe₄ tetrahedron, angles 101 to 114°]", "Se": "2 In at 2.60 Å (79° apart) and 2 Ca at 3.23 Å"}, "shortest_distances_of_other_pairs_Å": {"In–In": 3.33, "Ca–In": 3.79}, "lowest_mixture_of_other_formulas": [{"formula": "In2Se3", "space_group": "I4_1/amd", "share_of_atoms": 0.714, "formation_energy_eV_per_atom": -0.674, "structure_is_by_analogy": true}, {"formula": "CaSe", "space_group": "Fm-3m", "share_of_atoms": 0.286, "formation_energy_eV_per_atom": -2.337, "structure_is_from": "the Materials Project"}], "energy_above_that_mixture_meV_per_atom": 73}, "notes_on_the_results": {"notes": ["Through its 8 Se, Ca shares edges with 4 In, and corners with 8 Ca and 8 In. Through its 4 Se, In shares edges with 2 Ca and 2 In, and corners with 4 Ca.", "Another structure of this formula, one built by analogy with a form of CaAl₂Se₄, in space group Cccm, lies 49 meV per atom below the crystal. That structure has a formation energy of −1.125 eV per atom and 27.4 Å³ per atom, and is listed with 14 atoms in its primitive cell. On its own mesh of k-points, that structure's gap is 2.1 eV in r²SCAN+rVV10.", "No moments survive from a start with parallel spins.", "The band gap is indirect, from a point near k = (0.2, 0.2, 0) to Γ. At their nearest, the two edges' k-points lie 0.24 Å⁻¹ apart. The least direct gap lies at a point near k = (0.06, 0.06, 0). Here k is in the reciprocal axes of the conventional cell."], "on_the_method": {"known_error": "On compounds with a large volume per atom in our tests, it missed measured formation enthalpies by 0.06 eV per atom and volumes by 1.7% on average. Its competing phases and elements may have used any of our builds. Put on one zero, their energies agreed within 0.13 meV per atom in nine of ten, but about one magnetic run in fifty ended in another state."}}, "run_times": {"relaxation_and_ground_state": ["The learned potential PET-MAD, first guess at the structure, which DFT may not use (7 atoms): 10 s on 4 vCPUs (Intel Xeon).", "r²SCAN+rVV10 single point, 2 runs (7 atoms): 16 s (45 k-points, spin-polarised) and 18 s (192 k-points) on 4 vCPUs (Intel Xeon).", "r²SCAN+rVV10 relaxation (7 atoms, 45 k-points, 6 steps): 20 s on 4 vCPUs (Intel Xeon).", "r²SCAN+rVV10 single point with band energies, 6 runs (7 atoms, 45 k-points): from 15 s (bands at 15 k-points) to 24 s (bands at 36 k-points) on 4 vCPUs (Intel Xeon), summing to 1.8 min.", "Together these used 11 vCPU-minutes."]}}